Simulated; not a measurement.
{"formula": "ZrPt9In2", "space_group": "P4/mmm", "property": "Bader charges", "method": {"name": "r²SCAN, with Bader's analysis of the density", "program": "our DFT code", "known_error": "In our tests on over 100 crystals, our DFT code's and VASP's mean charges of an element differed by 0.01 e in the median, and by about 0.3 e at most, in perchlorates, where our DFT code's match a calculation with all the electrons."}, "notes": ["Sites are numbered by element in the order of the structure's list, and are given only where an element's atoms differ by 0.05 e or more.", "A Bader charge is not an oxidation state: in a salt it's usually smaller, and in an alloy it also counts how the atoms share the space.", "Our own script averages the atoms' charges, and gives any maximum of the density on a bond between two like atoms of a non-metal or metalloid to those atoms.", "Electrons between the atoms, as in an electride, count as an atom's unless the density has a maximum there.", "The values leave out spin–orbit coupling."], "values": {"mean_charges_e": {"Zr": 1.96, "Pt": -0.47, "In": 1.12}, "charges_of_unlike_sites_e": {"Pt1": -0.57, "Pt2": -0.39, "Pt3": -0.41, "Pt4": -0.51}, "mean_basin_volumes_Å3": {"Zr": 11.3, "Pt": 17.5, "In": 12.9}}, "structure": {"cell": {"a": 4.023, "c": 12.012}, "sites": [["Zr", "1a", 0, 0, 0], ["Pt", "1c", 0.5, 0.5, 0], ["Pt", "2e", 0, 0.5, 0.5], ["Pt", "2h", 0.5, 0.5, 0.3329], ["Pt", "4i", 0, 0.5, 0.1642], ["In", "2g", 0, 0, 0.3352]], "relaxed_in": "r²SCAN", "starting_structure": "a calculated one from the Alexandria database"}, "ground_state": {"method": "r²SCAN", "program": "our DFT code", "energy_above_hull_meV_per_atom": 0, "magnetic_order": "none"}, "run_times": {"this_property": ["Our DFT code, r²SCAN single point with Bader charges (12 atoms, 432 k-points): 39 s on 4 vCPUs (AMD EPYC)."]}}